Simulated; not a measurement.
{"film": "amorphous GeSe₂", "guest": "Fe", "charge": "0", "method": "Plane-wave PAW DFT in our DFT code, at Γ, in fixed periodic cells with one added atom of the guest. Many starts were proposed by a learned potential, and r²SCAN found every structure here, with a cutoff of 330 eV, coarse grids and a held total spin. Energies are single points at those structures, with a free spin and the program's search for lower electronic states, in r²SCAN, r²SCAN+rVV10 and PBEsol at 570 eV, and in HSE06 and DD-PBE0 at 510 eV. (The cutoffs are smooth, and the program's warnings quote their upper ends, 10% higher.) Another method may prefer another site, spin or path than r²SCAN's. DD-PBE0 is PBE0 with 1/ε∞ of exact exchange, here 0.18. A full shell with a wide gap was tested for a magnetic state only in r²SCAN. There is no spin–orbit coupling, and no thermal or zero-point term. A cell's highest filled and lowest empty Kohn–Sham levels are given where they lie at the guest, shifted for its images, which can put them outside the gap.", "cells": "The film is modelled by 6 periodic cells, with no surface, which were chosen from 10 for a low energy and a wide gap. First a learned NEP potential quenched them from the melt at a median rate of about 0.5 K/ps under 0.3 GPa, and the learned PET-MAD-S 1.6 annealed those. r²SCAN, in an earlier build of our DFT code, then aged each by keeping whichever of over 100 local disturbances lowered it, and r²SCAN+rVV10 relaxed it to zero stress. This record uses 3 of them. ", "check_against_measurements": "This film and charge haven't been checked. In the method's main check, which it missed, singly charged ions' barriers in SiO₂ and As₂Se₃ were about a quarter too low. Six looser comparisons were from 56% too low to 31% too high, and four disputed or doubtful measurements were missed by factors of 2 to 9.", "known_errors": "Cells' barriers scatter by a median 21% of their mean. A missed chain leaves a barrier too high, and a missed site too low. Searched twice as hard from another seed, 11 barriers under 2.8 eV moved by a mean of 7% (37% at worst). Higher ones are usually too high: 11 moved by a mean of 12% (39% at worst), mostly downwards. The RPA, at r²SCAN's structures, differed from 113 full shells' barriers by a mean of 4%, and VASP's r²SCAN from 14 barriers by 1%. In cells four times as large, 9 barriers at charge +1 moved by a mean of 1.4%, and 3 other saddles weren't found again. Real films have rarer and deeper traps, and other defects, than a few small cells do.", "film_alone": {"atoms_in_a_cell": {"Ge": 34, "Se": 68}, "density_g_per_cm3": 4.15, "r²SCAN_permittivity_at_Γ_as_a_median_of_three_cells": {"static": 7.86, "optical": 5.7}, "flaws_summed_over_these_cells": {"Ge with 2 bonds": 5, "Ge with 3 bonds": 3, "Se with 3 bonds": 4, "Se with 1 bonds": 1}}, "definitions": "A cell's barrier is the highest top on the lowest chain of hops found that takes the guest from its lowest site to a site at least 10 Å away, and counts from the lowest site. The search, in r²SCAN, pulled the guest from the low sites in many directions, ran elastic bands between some of them, converged the saddles that mattered, and relaxed to both sides of each. The other methods were run only at the first site and r²SCAN's one or two highest tops, so they can miss their own highest. It's that atom's own barrier, with no field and no other defect. The charge is the whole cell's, and the barrier has no correction for its images. The film's strain energy is that of its atoms as they stand, with the guest taken away, over the untouched film. Its lasting change compares the last site with the first, each emptied and relaxed. Two of the film's atoms count as bonded up to 0.33 Å over their covalent radii's sum, unless both are Si, Ge, B or P and they share two or more N, O or C neighbours. A bond is listed as broken or made only if their distance also changes by over 0.5 Å, and a metal's contacts with metals, Si or Ge aren't listed.", "this_charge's_mean_energy_over_the_stablest_at_mid-gap_eV": {"r²SCAN": 0.0, "HSE06": 0.0}, "methods_spread_percent_of_r²SCAN's": 6, "methods_agree_on_the_cells'_order": true, "by_cell": {"cell 1": {"search": "9 paths that a learned potential proposed, 194 pulls (48 of them drawing together atoms of the film that had lost a bond) and 9 bands met 150 sites and 33 converged saddles, in 12,769 force calls, of which the last 4,041 gained little or nothing.", "r²SCAN": {"lowest_site": {"film's_bonds_changed": {"broken": {"Ge–Se": 2, "Se–Se": 1}, "made": {"Ge–Se": 1, "Se–Se": 1}}, "neighbours_Å": "Se 2.45, Se 2.54, Se 2.60, Se 2.62, Se 2.78", "guest's_Bader_charge_e": 0.99, "cell's_moment_μB": 4.0, "guest's_Hirshfeld_moment_μB": 3.46, "lowest_empty_level": {"share_on_the_guest": 0.56}, "film's_strain_energy_eV": 1.19, "atoms_within_3.6_Å_of_the_guest_xyz": "Se 0.75 2.22 0.69; Se -0.26 -2.44 -0.64; Se 1.51 0.24 -2.10; Se 1.24 -0.95 2.10; Se -2.68 0.27 0.70; Ge 1.75 -2.77 0.65"}, "highest_top": {"distance_from_the_lowest_site_Å": 3.2, "film's_bonds_changed_since_then": {"broken": {"Ge–Se": 2, "Se–Se": 1}, "made": {"Ge–Se": 1, "Se–Se": 1}}, "neighbours_Å": "Se 2.44, Se 2.47, Se 2.50, Ge 2.66", "guest's_Bader_charge_e": 0.88, "cell's_moment_μB": 4.0, "guest's_Hirshfeld_moment_μB": 3.38, "lowest_empty_level": {"share_on_the_guest": 0.42}, "film's_strain_energy_eV": 1.97, "atoms_within_3.6_Å_of_the_guest_xyz": "Se -1.26 -1.98 -0.64; Se -0.73 2.28 0.62; Se 2.18 -1.19 0.23; Ge -0.48 1.15 -2.35; Ge 0.82 -3.38 -0.17; Se 1.82 2.14 -2.22"}, "hops": [{"top_eV": 1.45, "neighbours_at_the_top_Å": "Se 2.44, Se 2.47, Se 2.50, Ge 2.66", "next_site_eV": 0.56, "neighbours_there_Å": "Ge 2.41, Se 2.44, Se 2.49, Se 2.49, Ge 3.03", "guest_moves_Å": 5.8, "film's_largest_move_Å": 2.2, "lesser_sites_passed": 5}, {"top_eV": 1.23, "neighbours_at_the_top_Å": "Se 2.41, Ge 2.45, Se 2.46, Se 2.48", "next_site_eV": 0.78, "neighbours_there_Å": "Se 2.39, Se 2.48, Ge 2.53, Se 2.55, Ge 2.57", "guest_moves_Å": 2.2, "film's_largest_move_Å": 1.4, "lesser_sites_passed": 2}, {"top_eV": 1.15, "neighbours_at_the_top_Å": "Se 2.37, Se 2.49, Ge 2.54, Ge 2.55, Se 2.66, Se 2.98", "next_site_eV": 0.61, "neighbours_there_Å": "Se 2.42, Se 2.45, Se 2.52, Se 2.56, Ge 2.60, Ge 3.02", "guest_moves_Å": 0.8, "film's_largest_move_Å": 2.9, "lesser_sites_passed": 1}, {"top_eV": 1.08, "neighbours_at_the_top_Å": "Se 2.42, Se 2.45, Se 2.52, Se 2.56, Ge 2.57", "next_site_eV": 0.44, "neighbours_there_Å": "Se 2.46, Se 2.49, Se 2.61, Ge 2.61, Se 2.63, Ge 2.77", "guest_moves_Å": 0.3, "film's_largest_move_Å": 1.3}, {"top_eV": 1.02, "neighbours_at_the_top_Å": "Se 2.43, Se 2.45, Se 2.52, Se 2.55, Ge 2.63", "next_site_eV": 0.55, "neighbours_there_Å": "Se 2.42, Se 2.46, Ge 2.50, Se 2.51", "guest_moves_Å": 1.7, "film's_largest_move_Å": 2.5, "lesser_sites_passed": 2}, {"top_eV": 1.14, "top_is": "the highest point of a pull or a band, as no saddle converged", "neighbours_at_the_top_Å": "Se 2.44, Ge 2.47, Se 2.79, Se 2.84", "next_site_eV": 0.66, "neighbours_there_Å": "Se 2.45, Se 2.63, Ge 2.63, Se 2.64, Se 2.70", "guest_moves_Å": 4.7, "film's_largest_move_Å": 0.6, "lesser_sites_passed": 2}], "film's_bonds_changed_at_the_end": {"broken": {"Ge–Se": 1}, "made": {"Ge–Se": 1, "Se–Se": 1}}, "lasting_change_in_the_film_eV": -0.56}}, "cell 2": {"search": "6 paths that a learned potential proposed, 205 pulls (35 of them drawing together atoms of the film that had lost a bond) and 12 bands met 192 sites and 29 converged saddles, in 15,229 force calls, of which the last 4,417 gained little or nothing.", "r²SCAN": {"lowest_site": {"film's_bonds_changed": {"broken": {"Ge–Se": 5, "Se–Se": 1}, "made": {"Ge–Ge": 1, "Ge–Se": 3, "Se–Se": 1}}, "neighbours_Å": "Se 2.36, Se 2.36, Se 2.53, Se 2.54", "guest's_Bader_charge_e": 0.93, "cell's_moment_μB": 4.0, "guest's_Hirshfeld_moment_μB": 3.4, "highest_filled_level": {"share_on_the_guest": 0.72}, "film's_strain_energy_eV": 1.58, "atoms_within_3.6_Å_of_the_guest_xyz": "Se -0.38 2.29 0.40; Se 1.76 -0.75 -1.37; Se -0.72 -1.72 1.71; Se -2.30 0.28 -1.05; Ge -2.90 -1.11 0.84; Ge 1.39 2.69 1.80"}, "highest_top": {"distance_from_the_lowest_site_Å": 7.4, "film's_bonds_changed_since_then": {"broken": {"Ge–Se": 2}, "made": {"Ge–Se": 3}}, "neighbours_Å": "Se 2.33, Se 2.53, Se 2.55, Ge 2.94, Ge 3.12", "guest's_Bader_charge_e": 0.93, "cell's_moment_μB": 4.0, "guest's_Hirshfeld_moment_μB": 3.47, "lowest_empty_level": {"share_on_the_guest": 0.44}, "film's_strain_energy_eV": 1.96, "atoms_within_3.6_Å_of_the_guest_xyz": "Se -1.57 -1.03 -1.39; Se 1.16 1.65 -1.53; Se -1.06 1.65 1.63; Ge -0.83 0.80 -2.70; Ge 0.24 3.10 0.20"}, "hops": [{"top_eV": 0.97, "neighbours_at_the_top_Å": "Se 2.26, Ge 2.37, Se 2.47, Se 2.50, Ge 2.94", "next_site_eV": 0.66, "neighbours_there_Å": "Se 2.24, Ge 2.41, Ge 2.43, Se 2.50, Se 2.54, Ge 3.12", "guest_moves_Å": 2.6, "film's_largest_move_Å": 1.8, "lesser_sites_passed": 2}, {"top_eV": 0.83, "neighbours_at_the_top_Å": "Se 2.28, Se 2.51, Se 2.59, Ge 2.74, Se 2.74, Ge 2.79", "next_site_eV": 0.17, "neighbours_there_Å": "Se 2.34, Se 2.48, Se 2.52, Se 2.59, Ge 2.82", "guest_moves_Å": 2.6, "film's_largest_move_Å": 0.8, "lesser_sites_passed": 1}, {"neighbours_at_the_top_Å": "Se 2.33, Se 2.53, Se 2.55, Ge 2.94, Ge 3.12", "next_site_eV": 1.2, "neighbours_there_Å": "Se 2.35, Se 2.46, Se 2.54, Se 2.61", "guest_moves_Å": 5.2, "film's_largest_move_Å": 1.1, "lesser_sites_passed": 3}, {"top_eV": 1.36, "top_is": "the highest point of a pull or a band, as no saddle converged", "neighbours_at_the_top_Å": "Se 2.37, Se 2.55, Se 2.55", "next_site_eV": 1.2, "neighbours_there_Å": "Se 2.43, Se 2.61, Se 2.64, Se 2.66, Se 2.80", "guest_moves_Å": 1.9, "film's_largest_move_Å": 0.6, "lesser_sites_passed": 1}, {"top_eV": 1.74, "neighbours_at_the_top_Å": "Se 2.40, Se 2.42, Se 2.48", "next_site_eV": 1.14, "neighbours_there_Å": "Se 2.44, Se 2.47, Se 2.48, Se 2.53", "guest_moves_Å": 4.6, "film's_largest_move_Å": 0.9, "lesser_sites_passed": 2}, {"top_eV": 1.6, "neighbours_at_the_top_Å": "Se 2.38, Se 2.45, Se 2.47, Se 2.79, Ge 3.03", "next_site_eV": 1.39, "neighbours_there_Å": "Se 2.34, Se 2.46, Se 2.50, Se 2.55, Ge 2.66", "guest_moves_Å": 1.6, "film's_largest_move_Å": 0.5}], "film's_bonds_changed_at_the_end": {"broken": {"Ge–Se": 1}, "made": {"Ge–Se": 1}}, "lasting_change_in_the_film_eV": 0.33}}, "cell 3": {"search": "187 pulls and 10 bands met 157 sites and 19 converged saddles, in 12,791 force calls, of which the last 4,306 gained little or nothing.", "r²SCAN": {"lowest_site": {"film's_bonds_changed": {"broken": {"Se–Se": 1}}, "neighbours_Å": "Se 2.42, Se 2.43, Se 2.44, Se 2.60", "guest's_Bader_charge_e": 0.96, "cell's_moment_μB": 4.0, "guest's_Hirshfeld_moment_μB": 3.43, "highest_filled_level": {"share_on_the_guest": 0.78}, "film's_strain_energy_eV": 1.84, "atoms_within_3.6_Å_of_the_guest_xyz": "Se -0.98 0.03 2.21; Se 1.80 1.56 -0.46; Se -1.89 -0.45 -1.48; Se 1.39 -2.10 -0.64; Ge -0.76 -2.44 -1.68; Ge -1.59 2.23 1.97; Ge 3.14 0.78 1.22; Se -1.56 3.17 -0.24"}, "highest_top": {"distance_from_the_lowest_site_Å": 8.8, "film's_bonds_changed_since_then": {"broken": {"Ge–Se": 3}, "made": {"Ge–Se": 2, "Se–Se": 1}}, "neighbours_Å": "Se 2.44, Ge 2.45, Se 2.54, Se 2.71", "guest's_Bader_charge_e": 0.86, "cell's_moment_μB": 4.0, "guest's_Hirshfeld_moment_μB": 3.42, "lowest_empty_level": {"share_on_the_guest": 0.52}, "film's_strain_energy_eV": 1.84, "atoms_within_3.6_Å_of_the_guest_xyz": "Se 1.51 1.86 -0.42; Ge 0.49 -1.37 -1.97; Se -2.22 -1.08 0.59; Se 0.91 -1.82 1.80; Ge -0.73 -3.01 0.50; Se -1.37 0.05 -2.90"}, "hops": [{"top_eV": 1.31, "neighbours_at_the_top_Å": "Se 2.35, Se 2.36, Se 2.47, Ge 2.63", "next_site_eV": 0.91, "neighbours_there_Å": "Se 2.42, Se 2.45, Se 2.54, Se 2.56", "guest_moves_Å": 3.6, "film's_largest_move_Å": 1.4, "lesser_sites_passed": 3}, {"top_eV": 1.34, "neighbours_at_the_top_Å": "Se 2.42, Se 2.49, Se 2.51, Se 3.03, Ge 3.12", "next_site_eV": 1.11, "neighbours_there_Å": "Se 2.45, Se 2.50, Se 2.60, Se 2.62, Ge 3.02", "guest_moves_Å": 1.9, "film's_largest_move_Å": 1.6, "lesser_sites_passed": 2}, {"top_eV": 1.4, "neighbours_at_the_top_Å": "Se 2.41, Se 2.44, Se 2.63, Ge 2.81", "next_site_eV": 1.06, "neighbours_there_Å": "Se 2.44, Se 2.47, Se 2.56, Se 2.58", "guest_moves_Å": 2.5, "film's_largest_move_Å": 0.9}, {"top_eV": 1.66, "neighbours_at_the_top_Å": "Se 2.40, Se 2.52, Se 2.68, Se 2.74", "next_site_eV": 1.41, "neighbours_there_Å": "Se 2.41, Se 2.47, Se 2.51, Se 2.63, Ge 3.03", "guest_moves_Å": 3.6, "film's_largest_move_Å": 3.4, "lesser_sites_passed": 1}, {"top_eV": 1.61, "neighbours_at_the_top_Å": "Se 2.43, Se 2.51, Se 2.63, Se 2.80, Ge 2.94", "next_site_eV": 1.08, "neighbours_there_Å": "Se 2.37, Se 2.45, Ge 2.51, Se 2.55", "guest_moves_Å": 2.1, "film's_largest_move_Å": 1.3}, {"top_eV": 1.78, "neighbours_at_the_top_Å": "Se 2.44, Ge 2.45, Se 2.54, Se 2.71", "next_site_eV": 1.43, "neighbours_there_Å": "Se 2.45, Se 2.46, Ge 2.51, Se 2.52, Se 2.88", "guest_moves_Å": 2.8, "film's_largest_move_Å": 2.0, "lesser_sites_passed": 1}], "film's_bonds_changed_at_the_end": {"broken": {"Ge–Se": 3}, "made": {"Ge–Se": 2, "Se–Se": 1}}, "lasting_change_in_the_film_eV": 0.62}}}, "doubts": ["Some of these results are doubtful; see the notes after them."], "notes_on_the_results": {"doubts": ["At the lowest site in cell 1, the guest binds to or undoes a flaw of the cell's own (Ge with 2 bonds, Se with 3 bonds), which may hold some of the charge, and may be rarer in a real film.", "At the lowest site in cell 2, the guest binds to or undoes a flaw of the cell's own (Ge with 3 bonds, Se with 3 bonds), which may hold some of the charge, and may be rarer in a real film.", "At the lowest site in cell 3, the guest binds to or undoes a flaw of the cell's own (Se with 1 bonds), which may hold some of the charge, and may be rarer in a real film.", "In cell 3 the guest leaves the film damaged, so a lower way probably exists, which may be a collective one."]}, "run_times": ["further relaxations at one charge, in r²SCAN at the searches' cutoff, in our DFT code, 3 runs (103 atoms): 376 to 434 s each on one H100.", "a stretch of the search for hops, in r²SCAN at the searches' cutoff, in our DFT code, 6 runs (103 atoms): 1,240 to 4,240 s each on one H100.", "searches for saddles and their ends with a learned potential, and not DFT, 4 runs (103 atoms): 171 to 555 s each on one shared H100.", "saddles from proposed paths, in r²SCAN at the searches' cutoff, in our DFT code, 2 runs (103 atoms): 553 to 740 s each on one H100.", "bands that could complete a lower chain, in r²SCAN at the searches' cutoff, in our DFT code, 3 runs (103 atoms): 98 to 183 s each on one H100.", "single points in r²SCAN, with the search for lower states, in our DFT code, 12 runs (102 to 103 atoms): 631 to 7,399 s each on 8 vCPUs (AMD EPYC 9755).", "single points in r²SCAN, then r²SCAN+rVV10, then PBEsol, with the search for lower states, in our DFT code, 7 runs (103 atoms): 1,523 to 2,824 s each on 8 vCPUs (AMD EPYC 9755).", "single points in HSE06, then DD-PBE0, with the search for lower states, in our DFT code, 7 runs (103 atoms): 97 to 129 s each on one H100.", "relaxations of the film with the guest taken out, in r²SCAN at the searches' cutoff, in our DFT code, 3 runs (102 atoms): 1,091 to 1,911 s each on 4 vCPUs (AMD EPYC 9755)."]}